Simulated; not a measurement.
{"formula": "AgC3O5N5", "space_group": "P2_1/c", "property": "effective masses", "method": {"name": "r²SCAN without spin–orbit coupling or phonons, as the bare bands' conductivity masses, averaged over each edge's carriers at 300 K", "program": "The DFT code and BoltzTraP2 26.3.1"}, "notes": ["A carrier's mass is the harmonic mean over directions.", "The distance to the next band is the least at one k-point, among the states within 0.1 eV of the edge.", "A density-of-states mass gives the effective density of states at 300 K, and can lie under the conductivity mass where a band isn't parabolic.", "Values are capped at 50 mₑ. A heavier mass is only rough, and the interpolation's noise can make it far too light.", "Coordinates of k are in the reciprocal axes of the conventional cell.", "The remaining notes are on the crystal's structure and ground state.", "r²SCAN puts Cu's and Ag's filled d levels too high, so such a compound's gap is typically 0.8 to 1.5 eV too narrow, and can close."], "caution": "Some of these results are doubtful; see the notes after them.", "structure": {"cell": {"a": 10.09, "b": 5.091, "c": 14.322, "beta": 103.53}, "sites": [["Ag", "4e", 0.1285, 0.1582, 0.1314], ["C", "4e", 0.2149, 0.5266, 0.3564], ["C", "4e", 0.3201, 0.1505, 0.8413], ["C", "4e", 0.4531, 0.2052, 0.9017], ["O", "4e", 0.0546, 0.66, 0.7954], ["O", "4e", 0.0969, 0.6635, 0.4681], ["O", "4e", 0.1786, 0.6768, 0.2042], ["O", "4e", 0.2292, 0.1791, 0.9966], ["O", "4e", 0.4241, 0.0526, 0.2781], ["N", "4e", 0.1456, 0.6885, 0.2831], ["N", "4e", 0.1771, -0.008, 0.9428], ["N", "4e", 0.3056, 0.1994, 0.2656], ["N", "4e", 0.4714, 0.5977, 0.5139], ["N", "4e", 0.4882, 0.6112, 0.1387]], "relaxed_in": "r²SCAN", "starting_structure": "a measured one from the Crystallography Open Database"}, "values": {"electron_mass_mₑ": 9.2, "electron_masses_by_direction_mₑ": {"along b": 3.2, "along c": "over 50", "normal to the bc plane": "over 50"}, "electron_density_of_states_mass_mₑ": 13, "effective_density_of_conduction_states_at_300_K_per_cm3": 1.1e+21, "conduction_bottom_at": "zone-boundary point k = (0.5, 0.5, −0.5)", "distance_to_the_next_conduction_band_eV": 0.0, "hole_mass_mₑ": 22, "hole_masses_by_direction_mₑ": {"along b": 15, "at 10° from the normal to the ab plane": 18, "at 10° from a": "over 50"}, "hole_density_of_states_mass_mₑ": 19, "effective_density_of_valence_states_at_300_K_per_cm3": 2.1e+21, "valence_top_at": "near k = (0.48, 0.4, 0.12)", "distance_to_the_next_valence_band_eV": 0.0}, "ground_state": {"method": "r²SCAN", "program": "dft", "energy_above_hull_meV_per_atom": 906, "magnetic_order": "none"}, "notes_on_the_results": {"notes": ["The conduction band comes within 0.02 eV of its bottom at a point near k = (0.07, 0.46, −0.02) too.", "Electrons, whose edge lies at the zone-boundary point k = (0.5, 0.5, −0.5): 3.18 mₑ along b, 88 along c and 5100 normal to the bc plane, with a harmonic mean of 9.20. Their band comes within 0.02 eV of that edge at a point near k = (0.07, 0.46, −0.02), where the gap counts as direct. Their density-of-states mass, with all bands and valleys, is 12.7 mₑ. Two bands meet at the edge.", "The valence band comes within 0.02 eV of its top at a point near k = (0.07, 0.46, −0.02) too.", "Holes, whose edge lies at a point near k = (0.48, 0.4, 0.12): 15.3 mₑ along b, 17.8 at 10° from the normal to the ab plane and 63 at 10° from a, with a harmonic mean of 21.8. Their band comes within 0.02 eV of that edge at a point near k = (0.07, 0.46, −0.02), where the gap counts as direct. Their density-of-states mass, with all bands and valleys, is 18.8 mₑ. At the edge's own wavevector, the next band lies 0.04 eV lower. Among the states within 0.1 eV of the edge, that vertical distance falls to zero.", "HSE06 puts the conduction bottom at zone-boundary point k = (0.5, 0.5, 0), so the electrons' masses may differ from these.", "HSE06 puts the valence top at zone-boundary point k = (0.5, 0.5, 0), so the holes' masses may differ from these.", "The gap of these bands, 1.49 eV, is well under HSE06's with spin–orbit coupling, 2.65, so their edges may be other states than the real ones, or have other shapes."], "on_the_method": {"known_error": "We have no test on bands as narrow as its electrons' and holes', whose masses depend strongly on the functional, and whose real carriers often hop as small polarons."}}, "run_times": {"this_property": ["r²SCAN single point with band energies, 6 runs (56 atoms, 18 k-points): from 12 s (bands at 2 k-points) to 2.1 min (bands at 320 k-points) on 16 vCPUs (AMD EPYC), summing to 6.4 min.", "BoltzTraP2, band interpolation and Boltzmann transport (56 atoms, 10 bands, 187 irreducible k-points): 5 s on 4 vCPUs (AMD EPYC).", "Together these used 1.7 vCPU-hours."]}}